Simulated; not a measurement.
{"formula": "Ca2CrN3", "space_group": "P-1", "property": "vacancy", "of": {"defect": "Ca vacancy", "site": ["Ca", "2i", 0.3435, 0.5523, 0.3011], "charge": 0}, "method": {"name": "r²SCAN supercell, relaxed in a fixed cell", "program": "dft", "known_error": "In 25 pure metals the vacancy's energy was 0.3 eV from the measured one on average and up to 1.1 eV off, and five vacancies other than O's in compounds with a gap were 0.2 to 1.1 eV too low; no alloy or metallic compound was checked, and of magnetic compounds only two oxides, whose O vacancies were 0.3 and 0.9 eV too high."}, "notes": ["It is in a supercell of 84 atoms that repeats every 10.2 Å.", "In the compound the chemical potential of Ca is at most its element's, and wherever it is lower, the vacancy costs less by as much.", "Only the neutral defect was calculated, though in a crystal with a gap a charged one may cost less.", "An element's sites are numbered in the order in which the structure lists them."], "caution": "Some of these results are doubtful; see the notes after them.", "values": {"formation_energy_with_its_atom_put_in_its_element_eV": 4.07, "the_same_with_no_atom_moved_eV": 5.3, "element_as": "fcc Ca (space group Fm-3m)", "change_of_net_moment_muB": 2.0}, "structure": {"cell": {"a": 5.528, "b": 5.698, "c": 6.299, "alpha": 72.66, "beta": 67.87, "gamma": 63.8}, "sites": [["Ca", "2i", 0.0882, 0.186, 0.1749], ["Ca", "2i", 0.3435, 0.5523, 0.3011], ["Cr", "2i", 0.3546, 0.0592, 0.6885], ["N", "2i", 0.1083, 0.3659, 0.7455], ["N", "2i", 0.3094, 0.9001, 0.4921], ["N", "2i", 0.406, 0.8289, 0.9248]], "relaxed_in": "r²SCAN", "starting_structure": "a measured one from the Crystallography Open Database"}, "ground_state": {"method": "r²SCAN", "program": "dft", "energy_above_hull_meV_per_atom": 0, "magnetic_order": "none"}, "notes_on_the_results": {"notes": ["Those differ slightly, which adds to the error of any difference between the runs, and can by itself fail a check.", "Of the sites that DFT relaxed, the cheapest is Ca2.", "Relaxing moves the nearest atoms: 6 N by 0.07 to 0.40 Å outwards. The only distance that shortens by 0.4 Å or more, to under 3.6 Å, is Ca–N, from 3.16 to 2.68 Å.", "The crystal's gap in r²SCAN is 1.02 eV, and the vacancy leaves 2.0 empty states in it, about 0.3 eV above the valence band. Further empty levels lie down to about 0.1 eV under the conduction band.", "Many real oxides, nitrides and halides trap a hole on one or two anions beside a cation's vacancy, and a functional without exact exchange tends to spread it. So such a vacancy's empty levels may lie much deeper in the gap, and nothing here shows that it is a shallow acceptor.", "A learned potential (PET-OMat) gave DFT its first guesses, and found no other low minimum by pushing the atoms around this vacancy. From the undistorted crystal, DFT reached the same energy. Eight further starting structures for DFT had a new bond between two of the vacancy's anions. Those gave no clearly lower form. Also relaxed: Ca1 from its first guess, 0.53 eV higher (its largest move is N's 0.26 Å); Ca2 from a starting structure with bonded anions, 1.72 eV higher (its largest move is N's 1.23 Å and its shortest new contact is N–N at 1.33 Å); Ca2 from a starting structure with bonded anions, 2.62 eV higher (its largest move is N's 0.98 Å and its shortest new contact is N–N at 1.43 Å); Ca1 from a starting structure with bonded anions, 3.21 eV higher; Ca2 from a starting structure with bonded anions, 3.25 eV higher; Ca1 from a starting structure with bonded anions, 3.57 eV higher; Ca1 from a starting structure with bonded anions, 3.61 eV higher; Ca2 from a starting structure with bonded anions, 3.67 eV higher.", "The remaining notes are on the crystal's structure and ground state.", "At its size, the gap in r²SCAN is typically 20 to 40% too narrow, by our tests, and can be under half the real one."]}, "run_times": {"this_property": ["The learned potential PET-OMat, relaxations of a supercell with a vacancy (83 atoms, 2 defect positions): 2.1 min on 16 vCPUs (AMD EPYC).", "r²SCAN relaxation in a fixed cell, 18 runs (8 k-points): from 37 s (84 atoms, 5 steps) to 3.9 min (83 atoms, spin-polarised, 13 steps) on 16 vCPUs (AMD EPYC), summing to 26 min.", "r²SCAN single point, 26 runs (83 atoms, spin-polarised): from 50 s (8 k-points) to 1.8 min (18 k-points) on 16 vCPUs (AMD EPYC), summing to 31 min.", "r²SCAN single point, 2 runs (12 atoms): 13 s (56 k-points) and 20 s (126 k-points) on 4 vCPUs (AMD EPYC).", "r²SCAN single point, 8 runs (83 atoms, 8 k-points, spin-polarised): 2.8 to 4.7 min each on 16 vCPUs (AMD EPYC), summing to 32 min.", "Together these used 24 vCPU-hours.", "Its runs, timed or not, include those on the perfect crystal, but not any shared ones behind its element's energy."]}}